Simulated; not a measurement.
{"formula": "V6IrSb", "space_group": "Pm-3", "property": "electric field gradients and quadrupole couplings", "method": {"name": "r²SCAN", "program": "dft", "known_error": "In our tests on 74 crystals, 83 quadrupole couplings of various elements lay typically 10% from the measured ones, and within 25% four times in five, though small ones can be far off."}, "notes": ["The gradients are for atoms at rest. Vzz is the tensor's principal value of largest size. A coupling is the size of eQVzz/h, for the isotope's tabulated quadrupole moment Q (Stone, IAEA, INDC(NDS)-0833, 2021).", "Spin–orbit coupling is left out, which can move the gradients at and beside Ir and Sb. In our tests it moved some heavy elements' by next to nothing, and Bi's in Bi₂Se₃ by over half."], "values": {"sites": {"V": {"Vzz_1e21_V_per_m2": 3.8, "asymmetry": 0.27, "Vzz_axis": "along ⟨100⟩", "isotope": "51V", "quadrupole_coupling_size_MHz": 4.78, "highest_NQR_line_MHz": 1.02}, "Ir": {"Vzz_1e21_V_per_m2": 0.0}, "Sb": {"Vzz_1e21_V_per_m2": 0.0}}}, "structure": {"cell": {"a": 4.839}, "sites": [["V", "6f", 0.2403, 0, 0.5], ["Ir", "1a", 0, 0, 0], ["Sb", "1b", 0.5, 0.5, 0.5]], "relaxed_in": "r²SCAN", "starting_structure": "a calculated one from the Open Quantum Materials Database"}, "ground_state": {"method": "r²SCAN", "program": "dft", "energy_above_hull_meV_per_atom": 83, "magnetic_order": "none"}, "notes_on_the_results": {"notes": ["By Löwdin's projections, V's d orbitals hold 4.04 electrons, and dxy + dx²−y² − (dxz + dyz)/2 − dz² is +0.10, with z along the axis of Vzz. These counts move charge from anions to cations, so they compare only between sites with like neighbours, and to about 0.03 electron. A positive imbalance makes Vzz more positive, but uneven p orbitals, which aren't counted, often outweigh it."]}, "run_times": {"this_property": ["r²SCAN single point with electric field gradients (8 atoms, 3,456 k-points): 10 s on 16 vCPUs (AMD EPYC).", "r²SCAN single point with electric field gradients (8 atoms, 13×13×13 k-mesh): 21 s on 4 vCPUs (Intel Xeon).", "r²SCAN single point (8 atoms, 864 k-points): 13 s on 4 vCPUs (AMD EPYC).", "Together these used 4.9 vCPU-minutes."]}}